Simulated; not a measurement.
{"formula": "Zr2Ga3", "space_group": "Fdd2", "property": "plasma frequency and Fermi velocity", "method": {"name": "r²SCAN", "program": "The DFT code and BoltzTraP2 26.3.1", "known_error": "In our tests on 28 metals, its plasma frequencies missed the measured ones by 13% in the median and were mostly too high, most of all in the magnets Fe and FeSn, at 1.7 and 2.6 times the measured."}, "notes": ["BoltzTraP2 interpolated the bands from 195 irreducible k-points. The sums over the Fermi surface are at 300 K, without spin–orbit coupling. The plasma frequency is Drude's, unscreened. All electrons are taken to have one mean free path λ, which isn't calculated. Correlations that make electrons heavier are left out."], "structure": {"cell": {"a": 9.453, "b": 13.803, "c": 5.501}, "sites": [["Zr", "16b", 0.0713, 0.198, 0], ["Ga", "8a", 0, 0, 0.1409], ["Ga", "16b", 0.0704, 0.1168, 0.5094]], "relaxed_in": "r²SCAN", "starting_structure": "a calculated one from the Materials Project"}, "values": {"plasma_frequency_eV": 3.31, "rms_fermi_velocity_1e5_m_per_s": 4.08, "resistivity_times_mean_free_path_1e-16_ohm_m2": 19.7, "lowest_plasma_frequency_eV": 2.58, "highest_plasma_frequency_eV": 4.09, "resistivity_times_mean_free_path_along_best_axis_1e-16_ohm_m2": 13.7, "resistivity_times_mean_free_path_along_worst_axis_1e-16_ohm_m2": 27.7}, "ground_state": {"method": "r²SCAN", "program": "dft", "energy_above_hull_meV_per_atom": 0, "magnetic_order": "none"}, "notes_on_the_results": {"notes": ["The plasma frequency is 4.09 eV along c, 3.08 along a and 2.58 along b, with a root mean square of 3.31.", "The resistivity times λ is 13.7 × 10⁻¹⁶ Ω m² along c, 23.1 along a and 27.7 along b, with a harmonic mean of 19.7."]}, "run_times": {"this_property": ["r²SCAN single point with band energies, 3 runs (10 atoms, 245 k-points): from 9 s (bands at 88 k-points) to 29 s (bands at 320 k-points) on 16 vCPUs, summing to 65 s.", "BoltzTraP2, band interpolation and Boltzmann transport, 2 runs (10 atoms, 4 bands): 3 s (88 irreducible k-points) and 3 s (195 irreducible k-points) on 4 vCPUs (AMD EPYC).", "Together these used 18 vCPU-minutes."]}}